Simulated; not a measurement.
{"formula": "SrCaCr2O8", "space_group": "I-4m2", "property": "effective masses", "method": {"name": "r²SCAN without spin–orbit coupling or phonons, as the bare bands' conductivity masses, averaged over each edge's carriers at 300 K", "program": "The DFT code and BoltzTraP2 26.3.1", "known_error": "We have no test on bands as narrow as its holes', whose masses depend strongly on the functional, and whose real carriers often hop as small polarons, while in our tests the electrons' masses of 12 semiconductors were 8% off HSE06's."}, "notes": ["A carrier's mass is the harmonic mean over directions.", "The distance to the next band is the least at one k-point, among the states within 0.1 eV of the edge.", "The remaining notes are on the crystal's structure and ground state.", "In a chromate or an alkali metal's vanadate, the gap in r²SCAN can be too wide, as four were by 15 to 23% in our tests."], "values": {"electron_mass_mₑ": 1.5, "electron_masses_by_direction_mₑ": {"in the ab plane": 1.6, "along c": 1.5}, "electron_density_of_states_mass_mₑ": 1.5, "effective_density_of_conduction_states_at_300_K_per_cm3": 4.5e+19, "conduction_bottom_at": "Γ", "distance_to_the_next_conduction_band_eV": 0.3, "hole_mass_mₑ": 5.3, "hole_masses_by_direction_mₑ": {"in the ab plane": 4.3, "along c": 10}, "hole_density_of_states_mass_mₑ": 6.7, "effective_density_of_valence_states_at_300_K_per_cm3": 4.3e+20, "valence_top_at": "Γ", "distance_to_the_next_valence_band_eV": 0.01}, "structure": {"cell": {"a": 7.393, "c": 6.391}, "sites": [["Sr", "2a", 0, 0, 0], ["Ca", "2c", 0, 0.5, 0.25], ["Cr", "2b", 0, 0, 0.5], ["Cr", "2d", 0, 0.5, 0.75], ["O", "8i", 0.1786, 0, 0.653], ["O", "8i", 0.3262, 0, 0.0911]], "relaxed_in": "r²SCAN", "starting_structure": "a calculated one from the Alexandria database"}, "ground_state": {"method": "r²SCAN", "program": "dft", "energy_above_hull_meV_per_atom": 16, "magnetic_order": "none"}, "run_times": {"this_property": ["r²SCAN single point with band energies, 2 runs (12 atoms, 45 k-points): 19 s (bands at 40 k-points) and 20 s (bands at 86 k-points) on 4 vCPUs (AMD EPYC).", "r²SCAN single point with band energies, 3 runs (12 atoms, 45 k-points): from 19 s (bands at 210 k-points) to 25 s (bands at 320 k-points) on 16 vCPUs (AMD EPYC), summing to 65 s.", "BoltzTraP2, band interpolation and Boltzmann transport (12 atoms, 6 bands, 312 irreducible k-points): 7 s on 4 vCPUs (AMD EPYC).", "Together these used 20 vCPU-minutes."]}}